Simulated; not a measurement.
{"formula": "Re6Se7I4", "space_group": "R3c", "property": "point defect", "of": {"defect": "Re vacancy", "site": ["Re", "18b", 0.1561, 0.018, 0.5668]}, "method": {"name": "HSE06 supercell at one k-point, with the atoms held where r²SCAN+rVV10 left them after a search in PBEsol, and corrected for its size", "program": "VASP 6.6.1, with our DFT code for the band gap and the permittivities, and pydefect 0.10.1 for the correction"}, "notes": ["Charges from +3 to −3 were calculated, in a supercell of 68 atoms whose images lie 10.3 Å apart. There, at one mean-value k-point, away from Γ, VASP relaxed 18 defect structures with PBEsol, and then, with r²SCAN+rVV10, the best at each charge that the defect held. A relaxation stops, often at its first step in the second functional, once it is predicted to gain under 4 meV more in the first or 8 meV in the second, and that gain is counted. One that runs out of steps may have up to 50 meV left. The size correction (after Kumagai and Oba) uses a static permittivity of 6.3 to 7.3 by axis. Of two sites it is on the one that is lowest at a charge of +1, by 0.34 eV in PBEsol. Its other charges were started only there, and on another site its levels may differ.", "The remaining notes are on the crystal's structure and ground state.", "The gap in r²SCAN+rVV10 is typically 20 to 30% too narrow, by our tests.", "With spin–orbit coupling a gap in r²SCAN+rVV10 is usually too narrow, so it needn't be nearer the real one than the gap without."], "caution": "Some of these results are doubtful; see the notes after them.", "structure": {"cell": {"a": 10.274, "c": 31.978}, "sites": [["Re", "18b", 0.0175, 0.1544, 0], ["Re", "18b", 0.1561, 0.018, 0.5668], ["Se", "6a", 0, 0, 0.4367], ["Se", "18b", 0.0352, 0.3001, 0.0648], ["Se", "18b", 0.0686, 0.3686, 0.169], ["I", "6a", 0, 0, 0.1397], ["I", "18b", 0.0684, 0.3992, 0.9493]], "relaxed_in": "r²SCAN+rVV10", "starting_structure": "a guess, made by putting other elements into another crystal's structure, and relaxing or resizing it with learned potentials"}, "values": {"host_band_gap_eV": 2.49, "stable_charges": [1, 0, -1, -2], "further_charges_may_be_stable": true, "transition_levels": [{"charges": "+1/0", "above_valence_band_eV": 0.39, "below_conduction_band_eV": 2.1}, {"charges": "0/-1", "above_valence_band_eV": 1.2, "below_conduction_band_eV": 1.29}, {"charges": "-1/-2", "above_valence_band_eV": 1.87, "below_conduction_band_eV": 0.62}]}, "ground_state": {"method": "r²SCAN+rVV10", "program": "our DFT code", "energy_above_hull_meV_per_atom": 0, "magnetic_order": "none"}, "notes_on_the_results": {"notes": ["VASP then ran HSE06 on five of the defect's structures and on the perfect cell, with the atoms held. Those are the states that were stable in r²SCAN or might become so, and the hybrid hasn't tested any other charge. The valence-band top is the perfect cell's highest level, moved by r²SCAN's step from its k-point to the true top, and the gap of 2.5 eV is HSE06's by our DFT code. These values leave out spin–orbit coupling, which narrows the ground state's gap by 0.29 eV.", "As the Fermi level rises through the gap, the defect's charge goes from +1 to 0, then −1, then −2. (+1/0) lies 0.39 eV above the valence-band top and 2.10 eV below the conduction-band bottom. (0/−1) lies 1.20 eV above the valence-band top and 1.29 eV below the conduction-band bottom. (−1/−2) lies 1.87 eV above the valence-band top and 0.62 eV below the conduction-band bottom.", "Counting from the valence-band top, the study from r²SCAN+rVV10's energies, in the same gap, has (+1/0) at 0.50 eV; (0/−1) at 1.13 eV; (−1/−2) at 1.91 eV; (−2/−3) at 2.43 eV.", "At a charge of +1, its 3 nearest Se (at first 2.49 to 2.53 Å away) move about 0.1 Å inwards, its 4 nearest Re (at first 2.63 Å away) move about 0.05 Å inwards, and its 2 nearest I (at first 2.79 Å away) move by up to 0.1 Å outwards and 0.3 Å inwards. At a charge of 0, with one unpaired electron and 74% of the atoms' spin on two Se, one Re and one I, its 3 nearest Se (at first 2.49 to 2.53 Å away) move about 0.05 Å inwards, its 4 nearest Re (at first 2.63 Å away) move about 0.05 Å inwards, and its 2 nearest I (at first 2.79 Å away) move by up to 0.2 Å inwards. At a charge of −1, its 3 nearest Se (at first 2.49 to 2.53 Å away) move about 0.05 Å inwards, its 4 nearest Re (at first 2.63 Å away) move by under 0.05 Å on average, and its 2 nearest I (at first 2.79 Å away) move by under 0.05 Å on average. At a charge of −2, with one unpaired electron and 64% of the atoms' spin on three Re, its 3 nearest Se (at first 2.49 to 2.53 Å away) move about 0.05 Å inwards, its 4 nearest Re (at first 2.63 Å away) move by under 0.05 Å on average, and its 2 nearest I (at first 2.79 Å away) move by up to 0.2 Å outwards and 0.1 Å inwards.", "The study in r²SCAN has these doubts, which the hybrid hasn't tested. Two or more of the vacancy's holes can bond the anions around it in many ways, and the search began from few of those. In our tests on cations' vacancies a wider one lowered some states by over 1 eV, and changed the stable charges of 25 of 38, mostly by adding a positive one low in the gap. So at the charges that hold that many holes the energy may be too high, and a stable charge or a level may be missing or wrong.", "HSE06 often makes so wide a gap too narrow, by a few tenths of an eV or, in the widest, by over 2 eV, so levels may lie further from one edge or both than is given, and one just inside the true gap may be missed.", "The remaining notes are on the crystal's structure and ground state.", "The ground state's band edges weren't searched for again with spin–orbit coupling, so its gap with that may be too wide."], "on_the_method": {"known_error": "This sort of defect wasn't checked systematically, but donors' levels deeper than 0.1 eV were 0.3 eV from measured ones on average, and anion vacancies' 0.5 eV."}}, "run_times": {"this_property": ["Our DFT code, r²SCAN single point (34 atoms, 16 k-points): 32 s on 4 vCPUs (Intel Xeon).", "Our DFT code, r²SCAN single point (34 atoms, 50 k-points): 42 s on 16 vCPUs (Intel Xeon).", "Our DFT code, r²SCAN single point with band energies, 3 runs (34 atoms): from 26 s (16 k-points, bands at 19 k-points) to 31 s (16 k-points, bands at 14 k-points) on 16 vCPUs, summing to 84 s.", "Our DFT code, HSE06 single point with band energies (34 atoms, 2×2×2 k-mesh, bands at 1 k-point): 7.7 min on 32 vCPUs (Intel Xeon).", "Our DFT code, r²SCAN DFPT Γ-point phonons, permittivity and Born charges with their ground state (34 atoms, 16 k-points, further k-points of its own for the field's response): 8.0 min on 16 vCPUs (Intel Xeon).", "pydefect, finite-size charge corrections, 24 runs: 2 to 5 s each on 4 vCPUs, summing to 74 s.", "Its runs, timed or not, include those on the perfect crystal, and the semilocal search for the defect's structures."]}}